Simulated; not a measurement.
{"formula": "Gd4Si3S12", "space_group": "R3c", "property": "lattice thermal conductivity", "of": {"temperature_K": 600}, "method": {"name": "the phonons' Boltzmann equation with three-phonon, four-phonon and isotope scattering but none by spins, and wave-like tunnelling between branches, on forces from r²SCAN", "program": "The DFT code, phono3py 4.13 and FourPhonon 1.3, with our own scripts for the force constants", "known_error": "In our test of r²SCAN near 300 K on 7 crystals with such strongly damped phonons, it was typically a factor of 1.4 from the measured value, and mostly too low. None of those was a metal or a magnet, or held hydrogen."}, "notes": ["The crystal is taken as perfectly ordered, and any mixing of its elements on one kind of site, as in a solid solution, would usually lower the conductivity, and greatly if their masses differ widely.", "The conductivity is a mean over directions, for the perfect lattice as it is at 0 K, whether or not that survives to this temperature.", "The force constants were fitted to the forces in 48 randomly displaced supercells, with Born charges found by perturbation theory with PBEsol, on the crystal as relaxed in that.", "The strongest bonds set the cubic forces' share, which says little of a loosely held atom.", "The carriers' medians are weighted by the heat that each mode carries, and that of the free path needn't be the product of the other two. These medians follow whichever modes still carry the heat, so more scattering can raise them.", "Branches are counted from the lowest at each wavevector.", "The phonons' mesh has 135 wavevectors, and a listed mode's share of the heat is that of all its equivalent wavevectors together. The modes nearest Γ also stand for the longer waves that the mesh misses, so their shares, and those of the lowest frequencies, depend on the mesh. The four-phonon rates are sampled at random, so the lifetime and share of a mode that is scattered mostly that way can be far off.", "Tunnelling between branches is in the conductivity, and is left out of the shares of the heat and of the medians.", "An element's sites are numbered in the order in which the structure lists them.", "The heat capacity and the diffusivity too are the vibrations' alone.", "Wavevectors q are in the reciprocal axes of the conventional cell. After ≡ comes the shortest equivalent one.", "The remaining notes are on the crystal's structure and ground state.", "A real form can lie above another if it is made at high pressure or temperature. DFT can also misrank two forms, as r²SCAN puts rutile above anatase, and hcp Co above bcc.", "The gap in r²SCAN is typically 20 to 30% too narrow, by our tests.", "r²SCAN can choose the wrong magnetic order, or give one to a crystal that really has none."], "caution": "Some of these results are doubtful; see the notes after them.", "structure": {"cell": {"a": 19.02, "c": 7.794}, "sites": [["Gd", "6a", 0, 0, 0], ["Gd", "18b", 0.006, 0.234, 0.2152], ["Si", "18b", 0.1474, 0.4676, 0.3296], ["S", "18b", 0.0652, 0.3982, 0.5275], ["S", "18b", 0.0856, 0.203, 0.5107], ["S", "18b", 0.1244, 0.0619, 0.2491], ["S", "18b", 0.151, 0.3802, 0.1685]], "relaxed_in": "r²SCAN", "starting_structure": "a calculated one from the Materials Project"}, "values": {"conductivity_W_per_m_K": 0.44, "conductivity_by_axis_W_per_m_K": {"a": 0.38, "b": 0.38, "c": 0.54}, "isotopically_pure_conductivity_W_per_m_K": 0.44, "conductivity_in_100_nm_grains_W_per_m_K": 0.42, "conductivity_by_axis_within_one_100_nm_grain_W_per_m_K": {"a": 0.37, "b": 0.37, "c": 0.52}, "frequency_below_which_heat_is_carried_in_100_nm_grains_cm-1": {"50%": 41, "90%": 138}, "percent_of_heat_by_the_lowest_three_branches_in_100_nm_grains": 44, "lattice_thermal_diffusivity_mm2_per_s": 0.23, "isochoric_heat_capacity_MJ_per_m3_K": 1.86, "heat_carriers": {"median_free_path_nm": 2.4, "median_speed_km_per_s": 1.7, "median_lifetime_ps": 1.7, "percent_of_heat_capacity_that_carries_half_the_heat": 0.57}, "frequency_below_which_heat_is_carried_cm-1": {"50%": 38, "90%": 133}, "percent_of_heat_by_frequency_cm-1": {"0 to 25": 28, "25 to 50": 40, "50 to 75": 11, "75 to 100": 7, "100 to 125": 2, "125 to 150": 3, "150 to 175": 1, "175 to 200": 1, "200 to 225": 1, "225 to 250": 1, "over 250": 5}, "percent_of_heat_by_branch": {"1": 16, "2": 27, "3": 4, "4": 6, "5": 12, "6": 2, "7 to 114": 33}, "modes_that_carry_the_most_heat": [{"branch": 2, "at": "q = (1/3, 0, 0)", "equivalent_wavevectors": 6, "frequency_cm-1": 16, "speed_km_per_s": 2.2, "lifetime_ps": 11, "percent_of_heat": 11.7}, {"branch": 5, "at": "q = (0, 0, 1/5)", "equivalent_wavevectors": 2, "frequency_cm-1": 42, "speed_km_per_s": 4.5, "lifetime_ps": 2.7, "percent_of_heat": 6.2}, {"branch": 1, "at": "q = (0, 1/3, 1/5)", "equivalent_wavevectors": 6, "frequency_cm-1": 25, "speed_km_per_s": 2.0, "lifetime_ps": 4.1, "percent_of_heat": 4.3}, {"branch": 2, "at": "q = (0, 1/3, 1/5)", "equivalent_wavevectors": 6, "frequency_cm-1": 26, "speed_km_per_s": 2.2, "lifetime_ps": 3.1, "percent_of_heat": 3.8}, {"branch": 4, "at": "q = (1/3, 0, 0)", "equivalent_wavevectors": 6, "frequency_cm-1": 28, "speed_km_per_s": 2.5, "lifetime_ps": 2.5, "percent_of_heat": 3.4}, {"branch": 2, "at": "q = (1/3, 0, 1/5)", "equivalent_wavevectors": 6, "frequency_cm-1": 26, "speed_km_per_s": 1.9, "lifetime_ps": 3.8, "percent_of_heat": 3.3}, {"branch": 2, "at": "q = (0, 0, 1/5)", "equivalent_wavevectors": 2, "frequency_cm-1": 20, "speed_km_per_s": 2.3, "lifetime_ps": 5.6, "percent_of_heat": 3.3}, {"branch": 1, "at": "q = (0, 0, 1/5)", "equivalent_wavevectors": 2, "frequency_cm-1": 20, "speed_km_per_s": 2.3, "lifetime_ps": 5.6, "percent_of_heat": 3.3}], "heat_capacity_weighted_anharmonic_linewidth_percent_of_frequency": 7.1, "cubic_forces_at_classical_thermal_displacements_percent_of_harmonic": 22, "four_phonon_percent_of_heat_carrying_phonons_scattering": 28, "tunnelling_percent_of_conductivity": 65}, "ground_state": {"method": "r²SCAN", "program": "dft", "energy_above_hull_meV_per_atom": 15, "magnetic_order": "antiferromagnetic", "kind_of_order_is_decided_in_this_method": false}, "notes_on_the_results": {"notes": ["The forces are those of the antiferromagnetic state that was calculated, at 0 K. Its spins then have less symmetry than the crystal, so the fit averages the force constants over their domains, and misses the harmonic forces by 0.3%. Heat that the spins carry is left out, and so is their scattering of phonons. That scattering would lower the lattice's part, above all where the spins are disordered. In our test at 300 K, MnF₂, MnO and MnTe, and NiO and Fe₂O₃ with a U, came out at 0.7 to 1.4 times their measured conductivities, but Cr₂O₃ at 3.4 times.", "The conductivity would be 18% higher without four-phonon scattering, and unchanged in the relaxation-time approximation.", "Our own correction for the longest sound waves, which phono3py's mesh samples poorly, gives 7% of the conductivity.", "The grains' walls are taken to scatter every phonon. The conductivity in grains includes 0.28 W/(m K) of tunnelling, which was calculated again with the walls' scattering added to the modes' widths. The values by axis within one grain include tunnelling.", "Tunnelling isn't calculated again for the mean values without four-phonon scattering and with one isotope of each element, but is held at 0.28 W/(m K).", "By the fitted force constants, the lowest optical mode at Γ is 25 cm⁻¹, with 78% of its kinetic energy on Gd (75% on Gd2) and 20% on S; and the lowest mode of the waves that double the cell, at q = (0, 1/2, 1) ≡ (1/2, 1/2, 0), is 26 cm⁻¹, with 79% of its kinetic energy on Gd (70% on Gd2) and 18% on S. Under 40 cm⁻¹ the fit can be off by tens of cm⁻¹, and can hide a weak instability. A mode can be low because its atoms are heavy, so these shares needn't show which atom is held most loosely.", "At 600 K its phonons are strongly damped. Heat then also shifts their frequencies, which is left out, and can change the value by a third or more.", "A separate calculation of its harmonic spectrum, by frozen waves, found no imaginary mode at its own wavevectors.", "The remaining notes are on the crystal's structure and ground state.", "The crystal lies 15 meV per atom above another structure of this formula, a measured one (COD 1535101) in space group P2_1/c.", "The magnetic order is undecided, since the lowest states are too close to rank with confidence."]}, "run_times": {"this_property": ["Drawing of randomly displaced supercells: 3 s on 4 vCPUs (Intel Xeon).", "r²SCAN single point, 52 runs (spin-polarised): from 55 s (114 atoms, 3 k-points) to 12 min (190 atoms, 2×2×2 k-mesh) on 16 vCPUs (Intel Xeon), summing to 2.5 h.", "PBEsol single point, 2 runs (38 atoms, spin-polarised): 59 s (3×3×3 k-mesh) and 63 s (48 k-points) on 16 vCPUs (Intel Xeon).", "PBEsol relaxation (38 atoms, 3×3×3 k-mesh, spin-polarised, 11 steps): 2.9 min on 16 vCPUs (Intel Xeon).", "PBEsol single point with band energies, 3 runs (38 atoms, 48 k-points, spin-polarised): from 90 s (bands at 16 k-points) to 2.7 min (bands at 72 k-points) on 16 vCPUs (Intel Xeon), summing to 5.9 min.", "PBEsol DFPT permittivity and Born charges with their ground state (38 atoms, 36 k-points, further k-points of its own for the field's response, spin-polarised): 10 min on 16 vCPUs (Intel Xeon).", "phono3py and FourPhonon, phonon Boltzmann transport with three-phonon scattering and randomly sampled four-phonon processes, after a fit of force constants to given forces (38 atoms, 135 three-phonon q-points): 7.0 min on 16 vCPUs (Intel Xeon).", "Together these used 47 vCPU-hours."]}}